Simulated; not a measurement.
{"formula": "GdYO3", "space_group": "Pnma", "property": "infrared spectrum", "method": {"name": "r²SCAN, from the harmonic vibrations at Γ and the Born charges, with those charges from Berry phases, and with the electronic permittivity in HSE06", "program": "dft", "known_error": "In our tests of r²SCAN on 200 measured infrared and Raman lines of 41 crystals, half of the frequencies were within 1.6% and nine in ten within 7%, soft ones worst, but no intensity was compared with a measurement; none of those tests was on a magnet."}, "notes": ["By symmetry, the optical modes are 7Ag + 5B1g + 7B2g + 5B3g, seen in Raman spectra alone; 9B1u + 7B2u + 9B3u, seen in infrared spectra alone; and 8Au, seen in neither.", "Only a few kinds of bond are examined in naming a mode's motion, so it may also stretch others.", "The lines are at their harmonic, transverse frequencies, and a negative one is imaginary. Stability away from Γ wasn't calculated. Intensities are areas, averaged over directions and for a mole of the formula as it's written. A relative one has the largest as 100, and is null where symmetry forbids the line. Brackets give the direction of the field that is absorbed. Only the main shares of the kinetic energy are given.", "The remaining notes are on the crystal's structure and ground state.", "The gap in r²SCAN is typically 20 to 30% too narrow, by our tests.", "r²SCAN can choose the wrong magnetic order, or give one to a crystal that really has none."], "caution": "Some of these results are doubtful; see the notes after them.", "structure": {"cell": {"a": 5.955, "b": 8.471, "c": 5.694}, "sites": [["Gd", "4c", 0.0531, 0.25, 0.4785], ["Y", "4a", 0, 0, 0], ["O", "4c", 0.4221, 0.25, 0.6492], ["O", "8d", 0.1911, 0.5802, 0.688]], "relaxed_in": "r²SCAN", "starting_structure": "a guess, made by putting other elements into another crystal's structure, and relaxing or resizing it with learned potentials"}, "values": {"infrared_active_lines": 25, "strongest_line_cm-1": null, "as_calculated_for_the_unstable_structure": {"strongest_line_cm-1": 337, "its_intensity_km_per_mol": 837, "total_intensity_km_per_mol": 4559, "highest_polar_longitudinal_frequency_cm-1": 659, "lines": [{"frequency_cm-1": -53, "symmetry": "B2u (∥ b)", "relative_intensity": 30, "raman_active": false, "kinetic_energy": "O 78%", "motion": "stretches Gd–O"}, {"frequency_cm-1": 50, "symmetry": "Au", "relative_intensity": null, "raman_active": false, "kinetic_energy": "O 68%, Gd 16%, Y 15%"}, {"frequency_cm-1": 61, "symmetry": "B3u (∥ a)", "relative_intensity": 7, "raman_active": false, "kinetic_energy": "Gd 62%, Y 21%, O 17%"}, {"frequency_cm-1": 71, "symmetry": "B3g", "relative_intensity": null, "raman_active": true, "kinetic_energy": "Gd 77%, O 23%"}, {"frequency_cm-1": 84, "symmetry": "B1g", "relative_intensity": null, "raman_active": true, "kinetic_energy": "Gd 56%, O 44%"}, {"frequency_cm-1": 90, "symmetry": "B1u (∥ c)", "relative_intensity": 7, "raman_active": false, "kinetic_energy": "Gd 72%, Y 18%"}, {"frequency_cm-1": 92, "symmetry": "Ag", "relative_intensity": null, "raman_active": true, "kinetic_energy": "Gd 81%, O 19%", "motion": "stretches Gd–O"}, {"frequency_cm-1": 110, "symmetry": "B2g", "relative_intensity": null, "raman_active": true, "kinetic_energy": "Gd 97%"}, {"frequency_cm-1": 112, "symmetry": "Ag", "relative_intensity": null, "raman_active": true, "kinetic_energy": "Gd 82%, O 18%"}, {"frequency_cm-1": 119, "symmetry": "Au", "relative_intensity": null, "raman_active": false, "kinetic_energy": "Gd 74%"}, {"frequency_cm-1": 132, "symmetry": "Au", "relative_intensity": null, "raman_active": false, "kinetic_energy": "Y 78%, O 16%"}, {"frequency_cm-1": 138, "symmetry": "B2u (∥ b)", "relative_intensity": 0, "raman_active": false, "kinetic_energy": "Y 80%"}, {"frequency_cm-1": 145, "symmetry": "B1u (∥ c)", "relative_intensity": 32, "raman_active": false, "kinetic_energy": "O 41%, Gd 32%, Y 27%", "motion": "stretches Gd–O"}, {"frequency_cm-1": 150, "symmetry": "B2g", "relative_intensity": null, "raman_active": true, "kinetic_energy": "Gd 97%"}, {"frequency_cm-1": 157, "symmetry": "B3u (∥ a)", "relative_intensity": 19, "raman_active": false, "kinetic_energy": "Y 36%, Gd 33%, O 32%"}, {"frequency_cm-1": 166, "symmetry": "B1g", "relative_intensity": null, "raman_active": true, "kinetic_energy": "O 63%, Gd 37%", "motion": "stretches Gd–O"}, {"frequency_cm-1": 176, "symmetry": "Au", "relative_intensity": null, "raman_active": false, "kinetic_energy": "Y 78%, O 20%"}, {"frequency_cm-1": 177, "symmetry": "B3u (∥ a)", "relative_intensity": 6, "raman_active": false, "kinetic_energy": "Y 63%, O 20%, Gd 17%"}, {"frequency_cm-1": 183, "symmetry": "B2u (∥ b)", "relative_intensity": 22, "raman_active": false, "kinetic_energy": "Y 80%"}, {"frequency_cm-1": 187, "symmetry": "B1u (∥ c)", "relative_intensity": 0, "raman_active": false, "kinetic_energy": "Y 93%"}, {"frequency_cm-1": 226, "symmetry": "Ag", "relative_intensity": null, "raman_active": true, "kinetic_energy": "O 67%, Gd 33%", "motion": "stretches Gd–O"}, {"frequency_cm-1": 228, "symmetry": "B3u (∥ a)", "relative_intensity": 0, "raman_active": false, "kinetic_energy": "O 51%, Y 38%"}, {"frequency_cm-1": 229, "symmetry": "B1u (∥ c)", "relative_intensity": 36, "raman_active": false, "kinetic_energy": "Y 51%, O 42%"}, {"frequency_cm-1": 239, "symmetry": "Au", "relative_intensity": null, "raman_active": false, "kinetic_energy": "Y 93%"}, {"frequency_cm-1": 245, "symmetry": "B3u (∥ a)", "relative_intensity": 64, "raman_active": false, "kinetic_energy": "O 64%, Y 35%"}, {"frequency_cm-1": 250, "symmetry": "B3g", "relative_intensity": null, "raman_active": true, "kinetic_energy": "O 77%, Gd 23%"}, {"frequency_cm-1": 264, "symmetry": "B2u (∥ b)", "relative_intensity": 0, "raman_active": false, "kinetic_energy": "Y 82%"}, {"frequency_cm-1": 272, "symmetry": "B1u (∥ c)", "relative_intensity": 14, "raman_active": false, "kinetic_energy": "Y 57%, Gd 26%, O 17%"}, {"frequency_cm-1": 277, "symmetry": "Ag", "relative_intensity": null, "raman_active": true, "kinetic_energy": "O 98%", "motion": "stretches Gd–O"}, {"frequency_cm-1": 282, "symmetry": "B2g", "relative_intensity": null, "raman_active": true, "kinetic_energy": "O 96%", "motion": "stretches Gd–O"}, {"frequency_cm-1": 296, "symmetry": "B3u (∥ a)", "relative_intensity": 1, "raman_active": false, "kinetic_energy": "Y 54%, O 26%, Gd 20%"}, {"frequency_cm-1": 332, "symmetry": "B1u (∥ c)", "relative_intensity": 18, "raman_active": false, "kinetic_energy": "O 90%"}, {"frequency_cm-1": 334, "symmetry": "B2g", "relative_intensity": null, "raman_active": true, "kinetic_energy": "O 99%"}, {"frequency_cm-1": 337, "symmetry": "B2u (∥ b)", "relative_intensity": 100, "raman_active": false, "kinetic_energy": "O 86%", "motion": "stretches Y–O"}, {"frequency_cm-1": 340, "symmetry": "Au", "relative_intensity": null, "raman_active": false, "kinetic_energy": "O 90%", "motion": "stretches Y–O"}, {"frequency_cm-1": 362, "symmetry": "B1g", "relative_intensity": null, "raman_active": true, "kinetic_energy": "O 97%", "motion": "stretches Y–O and Gd–O"}, {"frequency_cm-1": 369, "symmetry": "Au", "relative_intensity": null, "raman_active": false, "kinetic_energy": "O 92%", "motion": "stretches Y–O"}, {"frequency_cm-1": 381, "symmetry": "B3u (∥ a)", "relative_intensity": 43, "raman_active": false, "kinetic_energy": "O 91%", "motion": "stretches Gd–O"}, {"frequency_cm-1": 386, "symmetry": "B1u (∥ c)", "relative_intensity": 69, "raman_active": false, "kinetic_energy": "O 87%", "motion": "stretches Gd–O"}, {"frequency_cm-1": 398, "symmetry": "Ag", "relative_intensity": null, "raman_active": true, "kinetic_energy": "O 99%", "motion": "stretches Gd–O"}, {"frequency_cm-1": 399, "symmetry": "B3g", "relative_intensity": null, "raman_active": true, "kinetic_energy": "O 100%", "motion": "stretches Y–O"}, {"frequency_cm-1": 401, "symmetry": "B2u (∥ b)", "relative_intensity": 0, "raman_active": false, "kinetic_energy": "O 99%", "motion": "stretches Y–O"}, {"frequency_cm-1": 424, "symmetry": "B2g", "relative_intensity": null, "raman_active": true, "kinetic_energy": "O 99%", "motion": "stretches Gd–O"}, {"frequency_cm-1": 430, "symmetry": "B3g", "relative_intensity": null, "raman_active": true, "kinetic_energy": "O 100%", "motion": "stretches Gd–O and Y–O"}, {"frequency_cm-1": 446, "symmetry": "B2u (∥ b)", "relative_intensity": 0, "raman_active": false, "kinetic_energy": "O 92%", "motion": "stretches Y–O"}, {"frequency_cm-1": 461, "symmetry": "B3u (∥ a)", "relative_intensity": 42, "raman_active": false, "kinetic_energy": "O 94%", "motion": "stretches Y–O"}, {"frequency_cm-1": 462, "symmetry": "Ag", "relative_intensity": null, "raman_active": true, "kinetic_energy": "O 100%", "motion": "stretches Gd–O"}, {"frequency_cm-1": 475, "symmetry": "B1u (∥ c)", "relative_intensity": 10, "raman_active": false, "kinetic_energy": "O 97%", "motion": "stretches Y–O"}, {"frequency_cm-1": 481, "symmetry": "Au", "relative_intensity": null, "raman_active": false, "kinetic_energy": "O 95%", "motion": "stretches Y–O"}, {"frequency_cm-1": 489, "symmetry": "B1g", "relative_intensity": null, "raman_active": true, "kinetic_energy": "O 100%", "motion": "stretches Y–O"}, {"frequency_cm-1": 505, "symmetry": "Ag", "relative_intensity": null, "raman_active": true, "kinetic_energy": "O 100%", "motion": "stretches Y–O"}, {"frequency_cm-1": 521, "symmetry": "B3u (∥ a)", "relative_intensity": 15, "raman_active": false, "kinetic_energy": "O 89%", "motion": "stretches Gd–O"}, {"frequency_cm-1": 530, "symmetry": "B1u (∥ c)", "relative_intensity": 9, "raman_active": false, "kinetic_energy": "O 98%", "motion": "stretches Gd–O"}, {"frequency_cm-1": 530, "symmetry": "B2g", "relative_intensity": null, "raman_active": true, "kinetic_energy": "O 100%", "motion": "stretches Gd–O"}, {"frequency_cm-1": 543, "symmetry": "B1g", "relative_intensity": null, "raman_active": true, "kinetic_energy": "O 95%", "motion": "stretches Y–O"}, {"frequency_cm-1": 619, "symmetry": "B3g", "relative_intensity": null, "raman_active": true, "kinetic_energy": "O 100%", "motion": "stretches Y–O"}, {"frequency_cm-1": 631, "symmetry": "B2g", "relative_intensity": null, "raman_active": true, "kinetic_energy": "O 100%", "motion": "stretches Y–O"}]}}, "ground_state": {"method": "r²SCAN", "program": "dft", "energy_above_hull_meV_per_atom": 76, "magnetic_order": "antiferromagnetic"}, "notes_on_the_results": {"notes": ["Those differ slightly, which adds to the error of any difference between the runs, and can by itself fail a check.", "The field's k-mesh was a little too coarse. So HSE06's response is corrected by half of the change that PBEsol shows from that mesh to a converged one, since HSE06's electronic permittivity changed by about that share in our tests. Uncorrected, the mean electronic permittivity is 3.90. In our tests HSE06's electronic permittivity was 5% below the measured one in MnO, and 7 to 25% below PBEsol+U's in four oxides.", "No line or strength counts as a value, since the structure is unstable.", "The Born charges, as means over directions and each element's atoms, are 3.85 for Gd, 3.90 for Y and −2.58 for O. A line's dipole needn't follow from the mean Born charges, since their principal values run from −3.19 to −1.96 for O.", "An imaginary frequency means that in r²SCAN the crystal would distort along that vibration. Moving the atoms along the vibration at 53i cm⁻¹ would lower the space group to Pna2_1.", "The remaining notes are on the crystal's structure and ground state.", "Another structure of this formula, one built by analogy with a form of GdErO₃, in space group C2, lies 73 meV per atom below the crystal."]}, "run_times": {"this_property": ["r²SCAN finite-difference Γ-point phonons with their ground state (20 atoms, 36 k-points, spin-polarised): 6.4 min on 16 vCPUs (Intel Xeon).", "r²SCAN single point with Berry-phase polarisation (20 atoms, 48 k-points, spin-polarised): 66 s on 4 vCPUs (Intel Xeon).", "r²SCAN single point with Berry-phase polarisation, 17 runs (20 atoms, 48 k-points, spin-polarised): 10 to 38 s each on 16 vCPUs, summing to 6.0 min.", "HSE06 single point (20 atoms, 8 k-points, spin-polarised): 35 s on 16 vCPUs (Intel Xeon).", "HSE06 DFPT permittivity and Born charges with their ground state (20 atoms, 8 k-points, spin-polarised): 11 min on 16 vCPUs (Intel Xeon).", "PBEsol single point (20 atoms, 36 k-points, spin-polarised): 22 s on 4 vCPUs (AMD EPYC).", "PBEsol single point (20 atoms, 150 k-points, spin-polarised): 18 s on 16 vCPUs (AMD EPYC).", "PBEsol single point with band energies, 2 runs (20 atoms, 150 k-points, spin-polarised): 16 s (bands at 15 k-points) and 47 s (bands at 72 k-points) on 16 vCPUs (Intel Xeon).", "PBEsol DFPT permittivity and Born charges with their ground state (20 atoms, 8 k-points, spin-polarised): 4.4 min on 4 vCPUs (Intel Xeon).", "PBEsol DFPT permittivity and Born charges with their ground state (20 atoms, 36 k-points, further k-points of its own for the field's response, spin-polarised): 62 s on 16 vCPUs (Intel Xeon).", "Together these used 7.5 vCPU-hours."]}}